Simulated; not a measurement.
{"formula": "Cd2PoSe", "space_group": "P-4m2", "property": "Bader charges", "method": {"name": "r²SCAN+rVV10, with Bader's analysis of the density", "program": "our DFT code", "known_error": "In our tests on over 100 crystals, our DFT code's and VASP's mean charges of an element differed by 0.01 e in the median, and by about 0.3 e at most, in perchlorates, where our DFT code's match a calculation with all the electrons."}, "notes": ["A Bader charge is not an oxidation state: in a salt it's usually smaller, and in an alloy it also counts how the atoms share the space.", "Our own script averages the atoms' charges, and gives any maximum of the density on a bond between two like atoms of a non-metal or metalloid to those atoms.", "The values leave out spin–orbit coupling.", "The remaining notes are on the crystal's structure and ground state.", "Nearly all the compounds of Po from which the hull is built are copies of like elements' compounds, so a missing competing phase is likelier than usual.", "Without spin–orbit coupling, the gap in r²SCAN+rVV10 of a compound of Pb, Bi or Po can be far wider than the real one, as it is in PbTe and Bi₂Te₃.", "With spin–orbit coupling a gap in r²SCAN+rVV10 is usually too narrow, so it needn't be nearer the real one than the gap without."], "values": {"mean_charges_e": {"Cd": 0.66, "Po": -0.5, "Se": -0.81}, "mean_basin_volumes_Å3": {"Cd": 24.3, "Po": 46.5, "Se": 36.0}}, "structure": {"cell": {"a": 4.527, "c": 6.402}, "sites": [["Cd", "2g", 0, 0.5, 0.2761], ["Po", "1a", 0, 0, 0], ["Se", "1c", 0.5, 0.5, 0.5]], "relaxed_in": "r²SCAN+rVV10", "starting_structure": "a guess, made by putting other elements into another crystal's structure, with its cell estimated from like compounds, by learned potentials and a fit to DFT's volumes"}, "ground_state": {"method": "r²SCAN+rVV10", "program": "our DFT code", "energy_above_hull_meV_per_atom": 30, "magnetic_order": "none"}, "run_times": {"this_property": ["Our DFT code, r²SCAN+rVV10 single point with Bader charges (4 atoms, 256 k-points): 15 s on 4 vCPUs (Intel Xeon)."]}}